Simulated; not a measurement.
{"formula": "Mg3ZnO4", "space_group": "Pmmm", "property": "effective masses", "method": {"name": "r²SCAN without spin–orbit coupling or phonons, as the bare bands' conductivity masses, averaged over each edge's carriers at 300 K", "program": "The DFT code and BoltzTraP2 26.3.1", "known_error": "In our tests against HSE06 with spin–orbit coupling, r²SCAN's mean masses were 8% off for the electrons of 12 semiconductors and 13% off for the holes of nine, which were mostly too light."}, "notes": ["A carrier's mass is the harmonic mean over directions.", "The distance to the next band is the least at one k-point, among the states within 0.1 eV of the edge.", "Coordinates of k are in the reciprocal axes of the conventional cell.", "The remaining notes are on the crystal's structure and ground state.", "The gap in r²SCAN is typically 20 to 30% too narrow, by our tests."], "structure": {"cell": {"a": 2.988, "b": 4.219, "c": 5.968}, "sites": [["Mg", "1a", 0, 0, 0], ["Mg", "2t", 0.5, 0.5, 0.2501], ["Zn", "1c", 0, 0, 0.5], ["O", "1e", 0, 0.5, 0], ["O", "1g", 0, 0.5, 0.5], ["O", "2s", 0.5, 0, 0.2447]], "relaxed_in": "r²SCAN", "starting_structure": "a calculated one from the Alexandria database"}, "values": {"electron_mass_mₑ": 0.34, "electron_masses_by_direction_mₑ": {"along c": 0.34, "along a": 0.35, "along b": 0.35}, "electron_density_of_states_mass_mₑ": 0.34, "effective_density_of_conduction_states_at_300_K_per_cm3": 4.9e+18, "conduction_bottom_at": "Γ", "distance_to_the_next_conduction_band_eV": 4.42, "hole_mass_mₑ": 1.7, "hole_masses_by_direction_mₑ": {"along b": 0.86, "along c": 2.6, "along a": 4.4}, "hole_density_of_states_mass_mₑ": 3.1, "effective_density_of_valence_states_at_300_K_per_cm3": 1.3e+20, "valence_top_at": "near k = (0.18, 0.5, 0.5)", "distance_to_the_next_valence_band_eV": 0.48}, "ground_state": {"method": "r²SCAN", "program": "dft", "energy_above_hull_meV_per_atom": 23, "magnetic_order": "none"}, "run_times": {"this_property": ["r²SCAN single point with band energies, 6 runs (8 atoms, 120 k-points): from 5 s (bands at 1 k-point) to 9 s (bands at 320 k-points) on 4 vCPUs (AMD EPYC), summing to 43 s.", "BoltzTraP2, band interpolation and Boltzmann transport (8 atoms, 3 bands, 636 irreducible k-points): 7 s on 4 vCPUs (AMD EPYC).", "Together these used 3.3 vCPU-minutes."]}}